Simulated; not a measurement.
{"formula": "Na4V2(PO4)3", "space_group": "Cc", "property": "magnetic ground state among collinear orders", "method": {"name": "r²SCAN+U (U = 1 eV on V)", "program": "dft", "known_error": "On oxides and halides with a U in our tests, it told rightly whether a magnet has a net moment or is an antiferromagnet in 158 of 184, missed measured ordered moments by 0.3 μB on average, and gave an order to 10 of 11 that really have none. Its competing phases and elements may have used any of our builds. Put on one zero, their energies agreed within 0.13 meV per atom in nine of ten, but about one magnetic run in fifty ended in another state."}, "notes": ["The moments are spins alone, and a site's is that within a sphere whose radius is about 0.4 of its atom's shortest bond.", "A label such as V1 counts that element's sites, in the structure's order.", "The polarisation is averaged over about 0.1 eV.", "The crystal's structure is within 0.1 Å of space group R-3c.", "With a U, an order of the d orbitals can distort a crystal far more than it really does."], "caution": "Some of these results are doubtful; see the notes after them.", "structure": {"cell": {"a": 15.05, "b": 8.949, "c": 8.76, "beta": 123.51}, "sites": [["Na", "4a", 0, 0.0678, 0], ["Na", "4a", 0.0679, 0.2503, 0.387], ["Na", "4a", 0.1373, 0.4303, 0.7745], ["Na", "4a", 0.3165, 0.1124, 0.6367], ["V", "4a", 0.2143, 0.2505, 0.2421], ["V", "4a", 0.4223, 0.2499, 0.0335], ["P", "4a", 0.1692, 0.1005, 0.8385], ["P", "4a", 0.3185, 0.4524, 0.6387], ["P", "4a", 0.467, 0.1018, 0.4358], ["O", "4a", 0.0582, 0.3286, 0.1174], ["O", "4a", 0.079, 0.1714, 0.6571], ["O", "4a", 0.1589, 0.0717, 0.3193], ["O", "4a", 0.1613, 0.1399, 0.0006], ["O", "4a", 0.2364, 0.3535, 0.4772], ["O", "4a", 0.2553, 0.4508, 0.1907], ["O", "4a", 0.2736, 0.1571, 0.869], ["O", "4a", 0.363, 0.1603, 0.4066], ["O", "4a", 0.3839, 0.4508, 0.0911], ["O", "4a", 0.3995, 0.3509, 0.799], ["O", "4a", 0.4751, 0.1422, 0.2742], ["O", "4a", 0.4766, 0.0702, 0.9546]], "relaxed_in": "r²SCAN+U (U = 1 eV on V)", "starting_structure": "a calculated one from the Materials Cloud three-dimensional crystals database, as copied in the data set Massive Atomic Diversity"}, "values": {"magnetic_order": "ferromagnetic", "kind_of_order_is_decided_in_this_method": true, "net_moment_μB_per_formula_unit": 5.0, "magnetisation_T": 0.24, "site_moments_μB": {"V1": 1.91, "V2": 1.92}, "spin_polarisation_at_fermi_level_percent": 100, "whole_band_gap_of_the_insulating_spin_eV": 5.72, "list_of_orders": [{"order": "parallel spins", "energy_meV_per_magnetic_atom": 0}, {"order": "spins opposed in none of the V1–V2 pairs at 4.41 Å, none at 5.25 Å, all at 5.27 Å and none of the V2–V2 pairs at 6.26 Å", "energy_meV_per_magnetic_atom": 4.6}, {"order": "spins opposed in none of the V1–V2 pairs at 4.41 Å, all at 5.25 Å, all at 5.27 Å and all of the V2–V2 pairs at 6.26 Å", "energy_meV_per_magnetic_atom": 6.5}, {"order": "spins opposed in all of the V1–V2 pairs at 4.41 Å, none at 5.25 Å, all at 5.27 Å and all of the V2–V2 pairs at 6.26 Å", "energy_meV_per_magnetic_atom": 12.3}]}, "ground_state": {"method": "r²SCAN+U", "program": "dft", "energy_above_hull_meV_per_atom": 0}, "notes_on_the_results": {"notes": ["By their coarse meshes of k-points, the list's energies can be several meV off.", "The crystal's relaxation began in space group R-3c with 42 atoms in the primitive cell, and didn't keep that symmetry.", "This is the lowest state found from 12 collinear starts. The list's distances and energies, per V, are from rougher runs with fewer k-points, on the structure relaxed from parallel spins. With the two compared states relaxed and with the full k-points, the best other state lies 4.5 meV per V higher. The list leaves out further states, from +8.2 up.", "The electrons with a U may settle in several states, and this is the lowest that a search found in this cell. The orbitals with a U have less symmetry than the starting structure, and the atoms were free to follow. A run that starts from free atoms' orbitals, with high parallel spins, ends instead in another metallic state. That lies 6 meV per atom above the lowest state that a search of the orbitals finds, with both on a starting guess that a learned potential had relaxed and DFT hadn't.", "The ground state's Fermi level lies about 0.2 eV above a gap of about 0.4 eV, with 2 electrons between them for every 42 atoms, and about 0.1 eV below a gap of about 2.4 eV, with 2 holes between them for every 42 atoms. A functional without exact exchange, or a high symmetry, can spread out a carrier that the real crystal traps. It is a half-metal, with its gap in the minority spin.", "The crystal comes out as a metal with its U, which suits insulators: a U favours moments, and an order of charges or orbitals that would open a gap can be missed."]}}